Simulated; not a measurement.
{"material": "amorphous C₉₀H₁₀ at 2.588 g/cm³", "nominal_atomic_percent": {"C": 90.0, "H": 10.0}, "how_its_cells_were_made": "Learned potentials (NEPs) cooled 6 melts of about 108 atoms (starting temperature 4000 K) at 35 to 560 K/ps, at the stated density. Of several coolings of each, the amorphous one of lowest energy was annealed by the learned potential PET-MAD. The amorphous ones were 4 from NEP89. VASP, in r²SCAN+rVV10 without spin, then relaxed each glass's atoms at 0 K. Springs hindered gas molecules from forming while it was hot. The density is an input. So fast a quench leaves far more dangling bonds than a real film has, and the composition may really crystallise or unmix.", "cell": "Number 2 of 4. One cell's values scatter about the glass's.", "atoms_in_the_cell": {"C": 96, "H": 10}, "structure": {"method": "A learned potential's quench, last relaxed in r²SCAN+rVV10 by our DFT code.", "cubic_cell_side_angstrom": 9.071, "positions_angstrom": {"C": [[8.94, 7.02, 3.47], [0.38, 2.78, 7.67], [0.23, 0.07, 5.06], [5.02, 4.18, 2.17], [8.47, 0.18, 7.39], [2.53, 4.05, 5.77], [3.62, 6.11, 4.88], [3.89, 1.97, 6.33], [1.4, 8.43, 4.56], [5.41, 6.31, 7.88], [1.73, 5.01, 6.57], [5.59, 8.85, 2.65], [2.4, 7.63, 2.38], [6.03, 3.74, 4.62], [6.36, 0.29, 0.25], [2.33, 8.23, 5.66], [4.48, 3.47, 4.43], [4.53, 2.87, 8.76], [1.99, 2.07, 2.48], [3.51, 7.4, 5.73], [4.41, 5.45, 7.63], [3.27, 5.56, 8.48], [6.83, 2.95, 6.89], [4.6, 8.2, 6.2], [2.64, 6.38, 1.68], [3.42, 2.44, 2.08], [3.1, 8.81, 1.97], [2.16, 2.45, 0.12], [1.39, 2.55, 3.8], [6.63, 6.03, 4.79], [7.43, 1.76, 4.79], [5.44, 8.29, 4.97], [2.69, 4.39, 3.13], [8.36, 0.76, 4.29], [1.08, 8.84, 0.0], [6.29, 5.03, 3.97], [4.0, 8.93, 0.79], [8.8, 9.05, 8.73], [8.94, 2.39, 0.98], [6.58, 6.48, 7.09], [1.73, 8.76, 6.81], [1.3, 7.74, 3.36], [6.04, 3.32, 1.63], [6.25, 4.12, 6.15], [7.13, 6.77, 0.25], [6.98, 2.76, 2.5], [0.19, 5.58, 3.4], [7.03, 5.5, 6.09], [1.92, 5.38, 7.96], [6.3, 7.37, 4.4], [7.1, 0.49, 6.93], [3.94, 3.62, 2.95], [4.73, 4.38, 6.64], [4.1, 2.08, 4.93], [0.22, 5.98, 0.95], [5.99, 0.3, 7.94], [8.13, 8.85, 2.0], [4.83, 6.62, 1.05], [7.58, 6.48, 8.1], [5.33, 0.12, 1.24], [8.11, 2.04, 2.06], [8.05, 6.6, 1.25], [5.94, 3.3, 0.14], [8.38, 0.8, 2.83], [0.7, 4.86, 4.43], [3.89, 4.58, 5.4], [7.9, 7.44, 2.44], [3.56, 6.19, 0.65], [8.72, 5.91, 7.74], [3.87, 1.02, 3.99], [4.2, 3.07, 7.28], [5.73, 6.78, 0.08], [6.84, 2.7, 3.96], [3.51, 2.61, 0.58], [0.71, 5.75, 8.64], [1.26, 2.22, 1.17], [2.09, 5.15, 2.18], [5.48, 6.54, 2.33], [8.45, 2.77, 8.71], [2.74, 2.85, 6.79], [5.65, 5.3, 2.77], [3.12, 1.05, 2.7], [0.56, 5.19, 5.79], [1.83, 3.93, 4.29], [4.92, 0.06, 3.87], [3.59, 8.84, 8.5], [8.51, 5.52, 6.42], [7.1, 2.92, 8.33], [0.39, 0.07, 6.47], [7.1, 1.82, 6.2], [7.76, 0.12, 0.62], [6.38, 7.58, 2.93], [1.73, 2.61, 7.86], [2.16, 8.75, 8.16], [0.72, 5.36, 2.11], [4.66, 8.96, 7.47]], "H": [[1.57, 1.82, 4.58], [0.04, 2.98, 6.67], [2.61, 6.07, 4.47], [8.59, 7.26, 4.46], [0.32, 2.64, 3.67], [6.94, 8.89, 6.09], [6.57, 7.45, 6.62], [5.89, 4.39, 9.0], [4.25, 6.31, 4.02], [1.26, 8.85, 1.05]]}}, "density": {"method": "It's an input.", "g_per_cm3": 2.59}, "pressure": {"method": "The static pressure at that density, in r²SCAN+rVV10 by our DFT code.", "known_error": "It was within 1.5 GPa of VASP's in 19 films. It depends on the quench, and isn't a prediction of a deposited film's stress.", "gpa": 8.9}, "thermal_conductivity": {"method": "Calculated by the harmonic theory of Allen and Feldman, in r²SCAN+rVV10 without spin, by our plane-wave PAW DFT code. That relaxed the cell's atoms again at its volume, to 0.003 eV/Å, and found its force constants by perturbation theory, at 500 eV and the k-point (¼, ¼, ¼). They were interpolated to 4×4×4 wavevectors. The long-ranged forces of the Born charges are left out in this cell, where the filled and empty levels at that k-point, which may be a defect's, lie within 0.5 eV, and the levels there are smeared by 0.05 eV. A mode's diffusivity sums its couplings to the others by the heat flux, and we gave that sum's delta function a Gaussian's standard deviation of 2.8 meV, which is four spacings of the lower half of the modes. The modes have Bose–Einstein statistics, and the structure is frozen at every temperature. Anharmonicity, the long free paths of sound waves, any electrons' heat and a film's interfaces are left out.", "known_error": "It failed its check, and can read far too low. For 17 films of silicon nitride, silicon and carbon at room temperature, it gave a median 0.7 of the measured value, and 0.4 to 1.0 for eight in ten. It told them apart no better than one constant does. Hydrogenated silicon came out at a third of the measured value, and a bulk diamond-like carbon at under a tenth. Three carbon films read 0.8 to 1.5 at room temperature, and 0.4 to 0.9 at 100 K.", "cautions": ["Some of these results are doubtful; see the notes after them."], "at_300_k_w_per_m_k": 2.01, "along_x_y_and_z_at_300_k_w_per_m_k": [2.27, 1.19, 2.56], "by_temperature_w_per_m_k": {"100 K": 0.474, "150 K": 0.883, "200 K": 1.3, "250 K": 1.68, "300 K": 2.01, "400 K": 2.51, "500 K": 2.86, "600 K": 3.09}, "notes_on_the_results": {"cautions": ["In this cell, halving or doubling the Gaussian changes the value at 100 K by 25%."]}}, "notes_on_the_results": {"remarks": ["2 of the 6 melts ended with crystallites or stacked layers, and are left out."]}, "run_times": ["r²SCAN+rVV10 relaxation, perturbation theory and Allen–Feldman sums in our DFT code (106 atoms): 327 s on 16 vCPUs (AMD EPYC)."]}